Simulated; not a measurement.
{"formula": "VWFe2", "space_group": "P4/mmm", "property": "optical response and colour of a metal", "method": {"name": "r²SCAN", "program": "dft", "known_error": "In our tests on 21 metals, its reflectance near 633 nm missed the measured one by 4 percentage points in the median, but by 19 to 28 in copper, TiN and AuAl₂, and in an earlier test by 38 in VN."}, "notes": ["The spectrum is that of independent particles, without local fields or spin–orbit coupling. The free electrons' damping isn't calculated, but taken as 0.1 eV. The transitions between bands are smeared by 0.1 eV, and their lifetimes, which would smooth peaks and dips, are left out.", "A reflectance is a flat surface's at normal incidence, and the colour is that of its mirror reflection in daylight. They and ε are means over polarisations. The film is free-standing and has that mean ε, and the sunlight is AM1.5G. The sphere is far smaller than the wavelength, and a value for a range is a mean over photon energy. The dip is the lowest clear local minimum from 390 to 750 nm, and its place is only rough.", "These are the figures of the magnetic order that is given, and can change much with that order. The plasma energy and colour can be far off if the moments are false.", "The lowest plasmon is taken as the first energy at which ε₁ rises through zero with an ε₂ under 2, or under 5 if that zero is sharp. The strongest peak of energy loss can lie far higher. Over 8 eV ε₁ often grazes zero, so the plasmon can be many eV wide, and another zero could have counted. Its energy hasn't been tested against measurement.", "The remaining notes are on the crystal's structure and ground state.", "r²SCAN puts the magnetic metals Cr, Fe and Co too low in energy beside many of their compounds, so one that has been made can seem unstable, most of all where that element is among its competing phases.", "r²SCAN can give a metal moments that are too large, or that the real one lacks, and can choose the wrong order."], "structure": {"cell": {"a": 2.961, "c": 5.995}, "sites": [["V", "1a", 0, 0, 0], ["W", "1b", 0, 0, 0.5], ["Fe", "2h", 0.5, 0.5, 0.2355]], "relaxed_in": "r²SCAN", "starting_structure": "a calculated one from the Alexandria database"}, "values": {"unscreened_plasma_energy_of_free_electrons_eV": 4.41, "least_unscreened_plasma_energy_over_polarisations_eV": 3.88, "polarisation_of_plasmon_and_onset": "across c", "lowest_plasmon_eV": 17.32, "interband_onset_eV": null, "reflectance_percent": {"450 nm": 50, "550 nm": 49, "633 nm": 58, "650 nm": 60}, "permittivity_at_633_nm": {"ε1": -3.9, "ε2": 20}, "dip_in_reflectance": {"wavelength_nm": 530, "reflectance_percent": 48}, "interband_ε2": {"0.5 eV": 73, "0.75 eV": 58, "1 eV": 48, "1.25 eV": 38, "1.5 eV": 35, "2 eV": 19, "3 eV": 21, "5 eV": 11}, "plasmonic_quality_−ε1/ε2_at_633_nm": 0.19, "colour_CIELAB": {"L*": 76, "a*": 5, "b*": 1, "C*": 5}, "sunlight_absorbed_by_an_opaque_piece_percent": 40, "daylight_through_a_10_nm_film_percent": 24, "width_of_hyperbolic_range_eV": 0.0, "absorption_of_a_small_sphere_in_water_um2_per_um3": {"400 to 700 nm": 12, "700 to 1350 nm": 3.9}, "mean_interband_ε2_from_800_to_2500_nm": 48}, "ground_state": {"method": "r²SCAN", "program": "dft", "energy_above_hull_meV_per_atom": 198, "magnetic_order": "ferrimagnetic"}, "notes_on_the_results": {"notes": ["The free electrons' plasma energy is 4.41 eV (4.7 across c and 3.9 along c). The plasmon is given for light polarised across c, where the crystal conducts best. That polarisation's ε₁ first rises through zero at 2.12 eV, but with an ε₂ of 18 that is too damped to count as a plasmon. The lowest zero that is sharp, or has little loss, is the plasmon at 17.32 eV.", "Up to 8 eV, the mean ε₂ of the transitions between bands has a local peak of 24 at 3.6 eV. For light polarised across c, the ε₂ of the transitions between bands is already over 1 at 0.3 eV, the lowest energy that is looked at, so no onset is given. A clear window, in which it stays under 1 just above the plasmon, is looked for only where the plasmon lies under 5 eV.", "The absorption of a small sphere of it in water has no strong, clear peak between 0.5 and 5 eV, but rises to 48 μm² per μm³ by 5 eV. The sphere's plasmon needs ε₁ near −3.5 and a small ε₂.", "From 0.88 eV to 1.44 eV, ε₁ is negative for one polarisation and positive for another, and that is the widest of several such stretches. But to count as hyperbolic it has to be larger in size than ε₂ in both, and no such range is 0.05 eV wide. Within that stretch it comes nearest at 1.12 eV, where ε is −12 + 45i across c and 9.9 + 45i along c."]}, "run_times": {"this_property": ["r²SCAN single point with independent-particle optics (4 atoms, 3,872 k-points, 968-point k-mesh for the optics, 70 bands, k·p interpolation between the k-points, spin-polarised): 93 s on 4 vCPUs (AMD EPYC)."]}}